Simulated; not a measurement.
{"formula": "La3Mo2O10", "space_group": "P1", "property": "band gap and magnetic moments under pressure", "method": {"name": "r²SCAN+U (U = 2.7 eV on Mo), from cells of slightly less and more volume with the shape and atoms relaxed, at 0 K", "program": "dft", "known_error": "In our tests of r²SCAN on nine mostly stiff crystals without moments, the gap's dE/d ln V was on average 1.0 eV from the measured one and its dE/dP 7 meV per GPa, though a soft crystal's error per GPa can be many times that, and those tests say nothing of a magnet's slopes."}, "notes": ["The remaining notes are on the crystal's structure and ground state.", "The gap in r²SCAN+U may be too narrow, but a U on Mo or W can also open a gap in a crystal that is really a metal.", "r²SCAN+U can choose the wrong magnetic order, or give one to a crystal that really has none.", "A U can give moments to a compound with one d electron that really has none, as it does the metal SrVO₃, and VO₂, whose ions really pair."], "caution": "The crystal's structure or ground state is in some doubt; see the notes after the results.", "values": {"gap_slope_with_pressure_meV_per_GPa": -16.0, "gap_slope_with_log_volume_eV": 1.48, "least_direct_gap_slope_with_log_volume_eV": 1.23, "log_moment_slope_with_log_volume": 0.02, "hydrostatic_bulk_modulus_GPa": 92.6}, "structure": {"cell": {"a": 5.535, "b": 6.474, "c": 7.045, "alpha": 83.44, "beta": 67.57, "gamma": 67.5}, "sites": [["La", "1a", 0, 0, 0], ["La", "1a", 0.2412, 0.4241, 0.2128], ["La", "1a", 0.6198, 0.216, 0.5926], ["Mo", "1a", 0.4391, 0.853, 0.3791], ["Mo", "1a", 0.8017, 0.5679, 0.8273], ["O", "1a", 0.1057, 0.378, 0.8891], ["O", "1a", 0.1176, 0.0571, 0.3198], ["O", "1a", 0.3618, 0.951, 0.6388], ["O", "1a", 0.3874, 0.5741, 0.4345], ["O", "1a", 0.4368, 0.7031, 0.0108], ["O", "1a", 0.5785, 0.1291, 0.2955], ["O", "1a", 0.666, 0.2957, 0.9007], ["O", "1a", 0.8085, 0.7143, 0.1947], ["O", "1a", 0.8523, 0.498, 0.5741], ["O", "1a", 0.8558, 0.8282, 0.7761]], "relaxed_in": "r²SCAN+U (U = 2.7 eV on Mo)", "starting_structure": "a calculated one from the Alexandria database"}, "ground_state": {"method": "r²SCAN+U", "program": "dft", "energy_above_hull_meV_per_atom": 47, "band_gap_eV": 1.18, "magnetic_order": "ferromagnetic", "kind_of_order_is_decided_in_this_method": false}, "notes_on_the_results": {"notes": ["With 2% less and more volume (steps of 0.02 in ln V), and the shape and atoms relaxed, in the same magnetic order, the pressure changes by +1.91 and −1.79 GPa, which is a bulk modulus of 92.6 GPa. Each 1% of volume changes a by 0.20%, b by 0.37% and c by 0.52%, and the angles too.", "The r²SCAN+U gap changes by −32 meV when squeezed and by +27 meV when stretched, so dE/d ln V is 1.48 eV and dE/dP is −16.0 meV per GPa.", "The least direct gap changes by −28 meV when squeezed and by +21 meV when stretched, so its dE/d ln V is 1.23 eV and its dE/dP is −13.3 meV per GPa.", "The integral of the spin density's size, which is 0.08 μB per atom, changes by −0.02% when squeezed and by +0.05% when stretched, so d ln m/d ln V is 0.02. The net moment doesn't change.", "The remaining notes are on the crystal's structure and ground state.", "Learned potentials relaxed some other structures of this formula and put them higher, and DFT didn't calculate them, so one may still be lower.", "The magnetic order is undecided, since the lowest states are too close to rank with confidence.", "The gap depends on the order: in r²SCAN+U and on the same k-points, another state, with opposed spins and no net moment, has a gap that is 0.07 eV wider."]}, "run_times": {"this_property": ["r²SCAN+U relaxation in a fixed cell, 11 runs (15 atoms, 196 k-points, spin-polarised): from 2.5 min (5 steps) to 14 min (10 steps) on 16 vCPUs, summing to 61 min.", "r²SCAN+U single point with band energies, 3 runs (15 atoms, 196 k-points, bands at 59 k-points, spin-polarised): 43 to 93 s each on 16 vCPUs, summing to 3.6 min.", "Together these used 17 vCPU-hours."]}}